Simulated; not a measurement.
{"formula": "BaCa3Pt", "space_group": "P-1", "property": "relaxed structure and formation energy", "method": {"name": "r²SCAN+rVV10", "program": "our DFT code", "known_error": "On layered crystals in our tests, it missed measured formation enthalpies by 0.08 eV per atom and volumes by 1.9% on average. Its competing phases and elements may have used any of our builds. Put on one zero, their energies agreed within 0.13 meV per atom in nine of ten, but about one magnetic run in fifty ended in another state."}, "notes": ["A learned potential took the relaxation's first steps, and DFT finished it. No distortion of lower symmetry was looked for, except any that an order of spins or orbitals brings, so the crystal may be unstable against one.", "The values with spin–orbit coupling rest on a further run, with no atom moved. All the others leave it out. In our tests on six compounds, our DFT code and VASP differed by 0.01 eV per atom on average in the coupling's effect on the formation energy.", "The hull is built from a list of measured and predicted phases of these elements, in the same method. Most of those were relaxed by a learned potential and then loosely by DFT, which in a few left the potential's cell as it was.", "In our tests the cohesive energies of 22 transition metals missed by 0.4 eV per atom on average, and a compound carries its elements' errors in proportion.", "The states at the Fermi level are averaged over about 0.1 eV.", "A label such as Ca1 counts that element's sites, in the structure's order.", "The formation energy is relative to bcc Ba, fcc Ca and fcc Pt."], "caution": "Some of these results are doubtful; see the notes after them.", "values": {"formation_energy_eV_per_atom": -0.438, "energy_above_hull_meV_per_atom": 52, "cohesive_energy_eV_per_atom": 3.44, "band_gap_eV": 0.0, "states_at_fermi_level_per_eV_per_atom": 0.69, "unenhanced_sommerfeld_coefficient_mJ_per_K2_per_mol_of_atoms": 1.63, "density_g_per_cm3": 3.73, "volume_Å3_per_atom": 40.26, "magnetic_order": "none", "formation_energy_with_spin_orbit_eV_per_atom": -0.414, "band_gap_with_spin_orbit_eV": 0.0, "states_at_fermi_level_with_spin_orbit_per_eV_per_atom": 0.71, "dimensions_of_bonding": 2, "is_polar": false, "nearest_neighbours_Å": {"Ca–Pt": 2.8, "Ba–Pt": 2.96}, "neighbours": {"Ba": "1 Pt at 2.96 Å", "Ca1": "2 Pt at 2.84 and 2.87 Å (136° apart)", "Ca2": "2 Pt at 2.85 and 2.86 Å (136° apart)", "Ca3": "1 Pt at 2.80 Å", "Pt1": "4 Ca (2 at 2.86 and 2 at 2.87 Å) and 2 Ba at 2.96 Å", "Pt2": "6 Ca (2 at 2.80, 2 at 2.84 and 2 at 2.85 Å) [octahedron]"}, "shortest_distances_of_other_pairs_Å": {"Ca–Ca": 3.92}, "lowest_mixture_of_other_formulas": [{"formula": "Ca5Pt2", "space_group": "C2/c", "share_of_atoms": 0.7, "formation_energy_eV_per_atom": -0.699, "structure_is_from": "the Materials Project"}, {"formula": "Ba", "share_of_atoms": 0.2}, {"formula": "Ca", "share_of_atoms": 0.1}], "energy_above_that_mixture_meV_per_atom": 52}, "structure": {"cell": {"a": 6.992, "b": 7.951, "c": 8.142, "alpha": 117.19, "beta": 90.54, "gamma": 90.09}, "sites": [["Ba", "2i", 0.1789, 0.8639, 0.6328], ["Ca", "2i", 0.1885, 0.3585, 0.1215], ["Ca", "2i", 0.3164, 0.8566, 0.1218], ["Ca", "2i", 0.3302, 0.3811, 0.6513], ["Pt", "1a", 0, 0, 0], ["Pt", "1e", 0.5, 0.5, 0]], "relaxed_in": "r²SCAN+rVV10", "before_relaxation": {"source": "a calculated one from the Alexandria database", "space_group": "P-1", "cell": {"a": 7.028, "b": 7.994, "c": 8.157, "alpha": 117.13, "beta": 90.81, "gamma": 90.08}, "sites": [["Ba", "2i", 0.1815, 0.8624, 0.6275], ["Ca", "2i", 0.1892, 0.3575, 0.1231], ["Ca", "2i", 0.3168, 0.8571, 0.1222], ["Ca", "2i", 0.3268, 0.3815, 0.6503], ["Pt", "1a", 0, 0, 0], ["Pt", "1e", 0.5, 0.5, 0]]}}, "notes_on_the_results": {"notes": ["The strongest bonds, judged by their lengths, form layers, and the shortest contact between those is Ba–Ca at 4.12 Å.", "Another structure of this formula, one from Alexandria in space group I4mm, lies 13 meV per atom below the crystal. That structure has a formation energy of −0.450 eV per atom and 38.9 Å³ per atom, and is listed with 5 atoms in its primitive cell. On its own mesh of k-points, that structure's gap is zero in r²SCAN+rVV10.", "No moments survive from a start with parallel spins.", "The Ba–Ca contact of 4.12 Å isn't counted as a bond, but is at most 5% longer than the mean of the bonds in the metals Ba and Ca, so the crystal's bonding may well be three-dimensional after all."]}, "run_times": {"relaxation_and_ground_state": ["The learned potential PET-MAD, first guess at the structure, which DFT may not use (10 atoms): 12 s on 4 vCPUs (AMD EPYC).", "Our DFT code, r²SCAN+rVV10 single point, 3 runs (10 atoms): from 14 s (96 k-points, spin-polarised, light settings) to 47 s (36 k-points, spin-polarised) on 16 vCPUs, summing to 75 s.", "Our DFT code, r²SCAN+rVV10 relaxation, 2 runs (10 atoms): 32 s (240 k-points, 2 steps) and 54 s (120 k-points, 5 steps) on 16 vCPUs (Intel Xeon).", "Our DFT code, r²SCAN+rVV10 single point with band energies (10 atoms, 120 k-points, bands at 314 k-points): 38 s on 16 vCPUs (Intel Xeon).", "Our DFT code, r²SCAN+rVV10 single point with density of states (10 atoms, 60 k-points, 480-point k-mesh for the density of states): 80 s on 16 vCPUs (Intel Xeon).", "Our DFT code, r²SCAN+rVV10+SOC single point with density of states (10 atoms, 60 k-points, 480-point k-mesh for the density of states): 1.9 min on 16 vCPUs (Intel Xeon).", "Together these used 1.8 vCPU-hours."]}}